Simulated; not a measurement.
{"material": "YGa₂ on β-Ga₂O₃(100)", "family": "contacts to zinc oxide and gallium oxide", "design": {"semiconductor": "beta-Ga2O3", "face": "(100)", "contact": "YGa2"}, "name": "YGa₂ on β-Ga₂O₃(100)", "semiconductor": "beta-Ga2O3", "semiconductor_face": "(100)", "contact": "YGa2", "contact_structure": "relaxed from COD 1523117", "contact_space_group": "P6/mmm", "spin": "none, so any magnetic order is left out", "terminating_element": null, "segregated_element": null, "method": "Periodic cells of alternating semiconductor and contact, each with two interfaces and its own orientation of the contact, which takes the strain. The learned potential PET-MAD chose each cell's endings and arrangement. The DFT code then relaxed all but the semiconductor's middle in r²SCAN (PAW, 480 eV). A barrier joins r²SCAN's Fermi level to the bulk's HSE06 band edges through the electrostatic potential in that middle. It and the interface energy are means of the cell's two interfaces. The interface energy is against the bulk semiconductor and the strained contact, whose strain energy is the learned potential's, at the chemical potentials given, which are in the middle of any range that is left free, and against the pure element for any added atoms. That with no reservoir has each cell at the potentials that favour it least, of those that the two crystals allow. A relaxation has settled once its forces are under 0.12 eV/Å and the next step promises under 0.03 eV, or once they are under 0.35 eV/Å and two steps have gained under 0.03 eV.", "check_against_measurements": {"summary": "This method failed its comparison with measurements on such contacts. Against published electron barriers of 28 contacts on ZnO and β-Ga₂O₃, it was 0.57 eV off (root mean square), and 0.28 eV too low on average. The difference between two contacts was 0.75 eV off, which is worse than the 0.25 eV of predicting none, as it makes barriers vary with the metal far more than measured ones do. Compounds and interface energies are unchecked. That comparison came before the search was made to favour stoichiometric faces, and a rerun of most of its cases was still worse than predicting none. The calculated gaps of ZnO and β-Ga₂O₃ are only 2.50 and 4.19 eV, against a measured 3.35 (as quoted in Allen's thesis, University of Canterbury, 2008) and 4.88 (as quoted by Mock et al., Physical Review B 96, 245205, 2017), so hole barriers are probably too low. So these values are this method's, and aren't known to be a real contact's.", "properties": {}}, "notes": ["every interface is clean and at 0 K; the search lets the outer 3 to 4 Å of each crystal mix, which for a reactive metal can take up most or all of the contact, as that may be only 11 Å thick", "the search is short and can miss the lowest arrangement, and the barriers have no image lowering or band bending", "the k-mesh is shifted to leave out the zone's centre, so states at a band's very edge aren't sampled; a negative barrier means that the Fermi level lies in the band, and its size is rough", "in choosing the cells, any more or less O than a stoichiometric face has was priced at whichever end of the semiconductor's range of chemical potentials favours it least"], "caution": "Some of these results are doubtful; see the notes after them.", "electron_barrier_eV": -0.12, "hole_barrier_eV": 4.3, "hse06_band_gap_eV": 4.19, "interface_energy_J_per_m2": -2.37, "interface_energy_with_no_reservoir_J_per_m2": -0.68, "values_are": "means over the cells", "cells_without_a_result": 0, "barrier_standard_error_eV": 0.4, "barrier_standard_error_is": "from the difference between a cell's two interfaces", "chemical_potentials_against_the_elements_eV": {"Ga": -0.59, "O": -3.09, "Y": -1.18}, "cells": [{"contact_face": "(10-10)", "contact_strains_percent": [3.4, -1.2], "area_angstrom2": 35.3, "formula": "Ga48O52Y13", "electron_barrier_eV": -0.12, "hole_barrier_eV": 4.3, "interface_energy_J_per_m2": -2.37, "rough_electron_barriers_at_the_semiconductors_upper_and_lower_faces_from_the_field_in_its_middle_eV": [-0.52, 0.28], "k_mesh": [6, 4, 1], "largest_force_eV_per_angstrom": 0.099, "relaxation_settled": true, "thickest_mixed_layer_angstrom": 4.5, "contact_atoms": 29, "contact_atoms_over_3.6_angstrom_from_the_semiconductors": 14, "structure_from_the_learned_potential": {"lattice_angstrom": [[0.0, 5.808, 0.0], [-6.077, 0.0, 0.0], [1.586, 1.125, 44.131]], "species": ["Ga", "Ga", "Ga", "Ga", "Y", "Y", "O", "O", "O", "O", "Y", "Ga", "Ga", "O", "O", "O", "O", "Ga", "Ga", "Ga", "Ga", "O", "O", "O", "O", "O", "O", "O", "O", "Ga", "Ga", "Ga", "Ga", "O", "O", "O", "O", "Ga", "Ga", "Ga", "Ga", "O", "O", "O", "O", "O", "O", "O", "O", "Ga", "Ga", "Ga", "Ga", "O", "O", "O", "O", "Ga", "Ga", "Ga", "Ga", "O", "O", "O", "O", "O", "O", "O", "O", "Ga", "Ga", "Ga", "Ga", "O", "O", "O", "O", "Ga", "Ga", "Ga", "Ga", "O", "O", "O", "O", "Y", "Y", "O", "O", "O", "O", "Y", "Y", "Ga", "Ga", "Ga", "Ga", "Ga", "Ga", "Y", "Y", "Ga", "Ga", "Ga", "Ga", "Y", "Y", "Ga", "Ga", "Ga", "Ga", "Y", "Y"], "cartesian_positions_angstrom": [[-1.651, 1.803, -15.375], [-4.651, 4.698, -15.355], [-6.0, 0.552, -14.209], [-3.125, 3.26, -14.122], [-3.096, 0.402, -12.838], [-6.024, 3.159, -12.225], [-1.576, 1.699, -11.401], [-4.47, 1.7, -11.33], [-4.529, 4.764, -11.467], [-1.501, 4.763, -11.514], [-2.998, 3.316, -10.791], [-4.6, 0.284, -10.115], [-1.425, 0.29, -10.176], [-3.001, -0.043, -9.223], [-6.071, 0.152, -9.076], [-0.016, 2.953, -8.961], [-3.044, 2.804, -8.749], [-4.643, 2.951, -7.838], [-1.452, 2.95, -7.822], [-3.033, -0.031, -7.065], [-6.076, -0.024, -7.044], [-4.556, 4.598, -7.05], [-1.516, 4.592, -7.024], [-4.568, 1.339, -6.904], [-1.51, 1.337, -6.896], [-3.04, 0.154, -5.072], [0.003, 0.156, -5.058], [-3.038, 2.77, -4.931], [0.0, 2.77, -4.931], [-1.519, 1.561, -4.864], [-4.557, 1.561, -4.864], [-3.038, 4.38, -4.054], [0.0, 4.38, -4.054], [-1.519, 4.423, -3.02], [-4.557, 4.423, -3.02], [-1.519, 1.426, -2.931], [-4.557, 1.426, -2.931], [0.0, 1.469, -1.897], [-3.038, 1.469, -1.897], [-1.519, 4.288, -1.087], [-4.557, 4.288, -1.087], [0.0, 3.079, -1.02], [-3.038, 3.079, -1.02], [0.0, 5.69, -0.913], [-3.038, 5.69, -0.913], [-1.519, 4.504, 0.913], [-4.557, 4.504, 0.913], [-1.519, 1.308, 1.02], [-4.557, 1.308, 1.02], [0.0, 0.099, 1.087], [-3.038, 0.099, 1.087], [-1.519, 2.918, 1.897], [-4.557, 2.918, 1.897], [0.0, 2.961, 2.931], [-3.038, 2.961, 2.931], [0.0, 5.772, 3.02], [-3.038, 5.772, 3.02], [-4.557, 0.006, 4.054], [-1.519, 0.006, 4.054], [0.0, 2.826, 4.864], [-3.038, 2.826, 4.864], [-4.557, 1.616, 4.931], [-1.519, 1.616, 4.931], [-4.559, 4.236, 5.104], [-1.516, 4.236, 5.103], [-3.038, 3.044, 6.937], [-0.0, 3.044, 6.943], [-3.039, 5.615, 7.066], [-0.001, 5.608, 7.095], [-4.556, 4.418, 7.063], [-1.523, 4.418, 7.063], [-3.038, 1.443, 7.825], [-0.0, 1.447, 7.834], [-4.554, 1.474, 8.909], [-1.524, 1.474, 8.91], [-4.547, 4.32, 9.112], [-1.532, 4.321, 9.112], [-0.001, 4.409, 10.095], [-3.039, 4.279, 10.144], [-4.552, 1.433, 10.762], [-1.525, 1.436, 10.763], [-6.077, 0.214, 11.088], [-3.041, 2.66, 11.13], [-6.078, 2.787, 11.153], [-3.037, 0.091, 11.195], [-6.076, 2.959, 13.452], [-3.038, 5.819, 13.588], [-1.487, 1.5, 14.158], [-4.591, 1.5, 14.167], [-1.488, 4.365, 14.225], [-4.588, 4.366, 14.22], [0.002, 0.044, 15.353], [-3.038, 2.928, 15.37], [-3.026, 0.046, 16.7], [-4.736, 1.663, 17.955], [-1.291, 1.679, 17.932], [-1.312, 4.246, 17.965], [-4.747, 4.228, 17.954], [-3.024, 0.056, 19.262], [-3.021, 2.957, 20.392], [-6.063, 0.056, 20.379], [-6.057, 2.96, 21.195], [-3.021, 0.06, 21.681], [-1.408, 4.35, 22.702], [-4.635, 1.575, 22.707], [-4.555, 4.413, 23.915], [-1.49, 1.507, 23.919], [-1.521, 4.394, 25.119], [-4.558, 1.49, 25.126], [-3.0, 0.076, 26.331], [-6.02, 3.0, 26.33], [-6.071, 0.066, 27.538], [-3.005, 2.964, 27.436]]}, "structure_relaxed_in_r2scan": {"lattice_angstrom": [[0.0, 5.808, 0.0], [-6.077, 0.0, 0.0], [1.485, 1.141, 44.129]], "species": ["Ga", "Ga", "Ga", "Ga", "Y", "Y", "O", "O", "O", "O", "Y", "Ga", "Ga", "O", "O", "O", "O", "Ga", "Ga", "Ga", "Ga", "O", "O", "O", "O", "O", "O", "O", "O", "Ga", "Ga", "Ga", "Ga", "O", "O", "O", "O", "Ga", "Ga", "Ga", "Ga", "O", "O", "O", "O", "O", "O", "O", "O", "Ga", "Ga", "Ga", "Ga", "O", "O", "O", "O", "Ga", "Ga", "Ga", "Ga", "O", "O", "O", "O", "O", "O", "O", "O", "Ga", "Ga", "Ga", "Ga", "O", "O", "O", "O", "Ga", "Ga", "Ga", "Ga", "O", "O", "O", "O", "Y", "Y", "O", "O", "O", "O", "Y", "Y", "Ga", "Ga", "Ga", "Ga", "Ga", "Ga", "Y", "Y", "Ga", "Ga", "Ga", "Ga", "Y", "Y", "Ga", "Ga", "Ga", "Ga", "Y", "Y"], "cartesian_positions_angstrom": [[-1.922, 1.442, -15.419], [-4.225, 5.036, -15.479], [-5.819, 0.834, -14.283], [-3.402, 3.077, -14.171], [-3.137, 0.313, -12.868], [-6.003, 3.017, -12.16], [-1.564, 1.605, -11.359], [-4.48, 1.6, -11.238], [-4.54, 4.66, -11.377], [-1.517, 4.667, -11.484], [-2.995, 3.198, -10.81], [-4.598, 0.176, -10.062], [-1.432, 0.187, -10.164], [-2.994, -0.011, -9.129], [-6.088, 0.119, -9.027], [-0.018, 2.96, -8.914], [-3.041, 2.861, -8.716], [-4.637, 2.959, -7.82], [-1.457, 2.96, -7.798], [-3.028, -0.033, -7.074], [-6.077, -0.027, -7.04], [-4.556, 4.597, -6.992], [-1.513, 4.587, -6.954], [-4.567, 1.344, -6.877], [-1.507, 1.342, -6.864], [-3.042, 0.163, -5.038], [0.002, 0.166, -5.024], [-3.038, 2.77, -4.931], [0.0, 2.77, -4.931], [-1.519, 1.561, -4.864], [-4.557, 1.561, -4.864], [-3.038, 4.38, -4.054], [0.0, 4.38, -4.054], [-1.519, 4.423, -3.02], [-4.557, 4.423, -3.02], [-1.519, 1.426, -2.931], [-4.557, 1.426, -2.931], [0.0, 1.469, -1.897], [-3.038, 1.469, -1.897], [-1.519, 4.288, -1.087], [-4.557, 4.288, -1.087], [0.0, 3.079, -1.02], [-3.038, 3.079, -1.02], [0.0, 5.69, -0.913], [-3.038, 5.69, -0.913], [-1.519, 4.504, 0.913], [-4.557, 4.504, 0.913], [-1.519, 1.308, 1.02], [-4.557, 1.308, 1.02], [0.0, 0.099, 1.087], [-3.038, 0.099, 1.087], [-1.519, 2.918, 1.897], [-4.557, 2.918, 1.897], [0.0, 2.961, 2.931], [-3.038, 2.961, 2.931], [0.0, 5.772, 3.02], [-3.038, 5.772, 3.02], [-4.557, 0.006, 4.054], [-1.519, 0.006, 4.054], [0.0, 2.826, 4.864], [-3.038, 2.826, 4.864], [-4.557, 1.616, 4.931], [-1.519, 1.616, 4.931], [-4.559, 4.227, 5.05], [-1.518, 4.227, 5.05], [-3.039, 3.044, 6.869], [0.001, 3.043, 6.872], [-3.039, 5.648, 6.956], [0.0, 5.642, 6.969], [-4.555, 4.438, 7.058], [-1.522, 4.439, 7.057], [-3.04, 1.448, 7.817], [0.001, 1.449, 7.821], [-4.556, 1.472, 8.875], [-1.521, 1.472, 8.87], [-4.549, 4.333, 9.019], [-1.528, 4.332, 9.015], [-0.002, 4.415, 10.057], [-3.037, 4.286, 10.095], [-4.555, 1.442, 10.771], [-1.522, 1.444, 10.762], [-6.08, 0.218, 11.028], [-3.035, 2.67, 11.062], [-6.083, 2.833, 11.135], [-3.032, 0.062, 11.173], [-6.075, 2.988, 13.413], [-3.035, 5.88, 13.515], [-1.487, 1.545, 14.235], [-4.581, 1.545, 14.242], [-1.491, 4.419, 14.224], [-4.581, 4.418, 14.213], [0.005, 0.079, 15.333], [-3.04, 2.979, 15.352], [-3.039, 0.071, 16.711], [-4.73, 1.678, 17.959], [-1.339, 1.683, 17.958], [-1.342, 4.27, 17.966], [-4.729, 4.263, 17.928], [-3.034, 0.066, 19.25], [-3.038, 2.97, 20.316], [-6.071, 0.06, 20.28], [-6.076, 2.964, 21.159], [-3.034, 0.063, 21.631], [-1.443, 4.363, 22.597], [-4.635, 1.559, 22.6], [-4.578, 4.418, 23.799], [-1.491, 1.505, 23.816], [-1.5, 4.401, 25.015], [-4.569, 1.511, 25.02], [-3.064, 0.03, 26.209], [-6.033, 2.988, 26.284], [-5.98, -0.02, 27.377], [-3.032, 3.01, 27.198]]}}], "notes_on_the_results": {"notes": ["in cell 1 one or more of the contact's atoms have at least four O neighbours, as in their oxide, which the mixed layer's thickness can miss; the barrier is that of this reacted interface", "at electron barriers under 0.31 eV the Fermi level is inside r²SCAN's own conduction band, whose electrons may hold the barrier up", "in its cell the two crystals have mixed, so the interface isn't abrupt: the barrier there is that of the mixed layer found, and not of the contact's own crystal and face, and the interface energy includes the heat of that reaction, as far as this thin cell and short search let it go", "the search could add or remove atoms at the chemical potentials given, as if from a reservoir, and the interface energy includes what that gained; had the two crystals been their only source, with pure elements left over, the same cells would give −0.68 J/m², or less if those elements reacted in turn", "the valence edge is the highest level on the k-mesh, without spin–orbit coupling, so the gap and the hole barrier may be a little over this method's converged values"]}, "run_times": ["structure search with the learned potential PET-MAD (113 atoms): 388 s on 16 vCPUs (Intel Xeon).", "r²SCAN relaxation (113 atoms): 556 s on 16 vCPUs (Intel Xeon).", "r²SCAN single point (113 atoms): 382 s on 16 vCPUs (AMD EPYC)."]}